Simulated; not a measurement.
{"formula": "Sr14Sn3As12", "space_group": "R3", "property": "piezoelectric response", "method": {"name": "r²SCAN+rVV10, from the Berry phases and stresses of strained cells, the Born charges and the vibrations at Γ, at 0 K, with the response to a field in r²SCAN", "program": "dft", "known_error": "In our tests of r²SCAN on three crystals like wurtzite, d₃₃ was 2 to 20% from the measured one, and a soft crystal's coefficients, or those whose electrons' and atoms' parts largely cancel, can be much further off."}, "notes": ["The coefficients are the independent ones of one domain, in Voigt's notation, with x along a and y in the plane of a and b. e is for a held strain, and d for a free crystal. Both change sign in the inverted crystal.", "The values leave out spin–orbit coupling.", "The remaining notes are on the crystal's structure and ground state.", "The gap in r²SCAN+rVV10 is typically 20 to 30% too narrow, by our tests."], "caution": "Some of these results are doubtful; see the notes after them.", "values": {"largest_longitudinal_e_C_per_m2": 0.52, "largest_longitudinal_d_pC_per_N": 10.2, "largest_shear_d_pC_per_N": 10.7, "size_of_hydrostatic_d_pC_per_N": 5.5, "largest_longitudinal_g_mV_m_per_N": 54.2, "largest_thickness_coupling_k2_percent": 2.3, "largest_shear_thickness_coupling_k2_percent": 1.5, "largest_clamped_film_e31f_C_per_m2": 0.23, "largest_harvesting_figure_GPa": 0.28, "e_C_per_m2": {"e11": 0.04, "e14": -0.01, "e15": -0.11, "e22": 0.14, "e31": -0.02, "e33": -0.52}, "d_pC_per_N": {"d11": 0.8, "d14": -0.6, "d15": -3.4, "d22": 2.4, "d31": 2.4, "d33": -10.2}, "elastic_constants_GPa": {"C11": 81.5, "C12": 26.2, "C13": 27.1, "C33": 63.6, "C44": 29.5, "C14": 2.4, "C15": 0.7}}, "structure": {"cell": {"a": 13.058, "c": 17.267}, "sites": [["Sr", "3a", 0, 0, 0], ["Sr", "3a", 0, 0, 0.2139], ["Sr", "9b", 0.0423, 0.4435, 0.8244], ["Sr", "9b", 0.046, 0.5951, 0.5825], ["Sr", "9b", 0.0476, 0.5972, 0.0881], ["Sr", "9b", 0.0721, 0.4771, 0.3423], ["Sn", "3a", 0, 0, 0.4011], ["Sn", "3a", 0, 0, 0.5653], ["Sn", "3a", 0, 0, 0.792], ["As", "9b", 0.1605, 0.7094, 0.768], ["As", "9b", 0.1671, 0.4629, 0.0086], ["As", "9b", 0.1694, 0.7205, 0.2627], ["As", "9b", 0.1705, 0.4564, 0.5278]], "relaxed_in": "r²SCAN+rVV10", "starting_structure": "a calculated one from the Materials Project"}, "ground_state": {"method": "r²SCAN+rVV10", "program": "dft", "energy_above_hull_meV_per_atom": 0, "magnetic_order": "none"}, "notes_on_the_results": {"notes": ["The longitudinal e is largest in size along c, at −0.52 C/m². Of that, −0.07 comes from the electrons with the atoms held, and −0.45 from the atoms' shifts.", "A plate's most nearly longitudinal thickness vibration has a coupling k² of up to 2.3%, with the plate's normal along c. Along it, the static permittivity with the cell held is 20.6, and the stiffness against stretching is 64 GPa. A shear thickness vibration's k² is up to 1.5%, with the normal along (x, y, z) = (−0.10, 0.65, 0.76). Its motion is along (x, y, z) = (−0.03, 0.71, −0.70), with an e of 0.24 C/m² in size and a stiffness at zero field of 22.2 GPa. The static permittivity along that normal is 20.1.", "In a film that its substrate holds in the plane, the transverse coefficient e₃₁,f, which is the charge on its faces for a stretch in the plane, is up to 0.23 C/m² in size, with the film's normal along (x, y, z) = (0.29, 0.20, 0.94). With that normal, e₃₁,f is +0.23 C/m² for a stretch along (x, y, z) = (−0.58, 0.81, 0.00), against +0.08 for one across that. Of the +0.23, +0.05 comes from the electrons with the atoms held, and +0.18 from the atoms' shifts, to which the vibration at 111 cm⁻¹ (68% Sr and 32% As, by kinetic energy) gives +0.12. The harvesting figure e₃₁,f²/ε is up to 0.28 GPa, with the normal along (x, y, z) = (0.30, 0.21, 0.93), where the film's relative permittivity is 20.9.", "In size, the largest longitudinal d is 10.2 pC/N, along c. The largest voltage coefficient g of a plate with electrodes on its faces, which is d over the free crystal's permittivity, both along its normal, is 54.2 mV m/N, along c. The largest shear coefficient of any cut is 10.7 pC/N in size, with the field along (x, y, z) = (−0.08, 0.67, 0.74), and the shear in a plane that contains the field. The hydrostatic coefficient, which is the polarisation that an equal pressure on all sides gives, is 5.5 pC/N in size. For a field along the polar axis, in whichever sense gives the larger result, the least of the three principal strain coefficients is −2.4 pC/N.", "A run warned that its k-mesh is coarse for the Berry phase, since the states at two neighbouring points overlap by only 0.77. So e and the figures that follow from it may be off, by an amount that we haven't tested."]}, "run_times": {"this_property": ["r²SCAN+rVV10 finite-difference Γ-point phonons with their ground state (29 atoms, 32 k-points): 21 min on 16 vCPUs (AMD EPYC).", "r²SCAN DFPT permittivity and Born charges with their ground state (29 atoms, 32 k-points, further k-points of its own for the field's response): 2.6 min on 16 vCPUs (AMD EPYC).", "r²SCAN+rVV10 single point with Berry-phase polarisation, 5 runs (29 atoms, 4×4×4 k-mesh): 31 to 88 s each on 16 vCPUs (Intel Xeon), summing to 5.3 min.", "Together these used 7.7 vCPU-hours."]}}